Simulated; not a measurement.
{"formula": "ScNi2Sn", "space_group": "Fm-3m", "property": "core-level shift in X-ray photoemission", "of": {"line": "Ni 2p", "reference": "NiAl, in space group 221"}, "method": {"name": "r²SCAN without spin–orbit coupling, with a core electron lifted to the Fermi level on one atom in a supercell of 32 atoms, and the valence electrons relaxed (ΔSCF). Our own script subtracts the reference crystal's result", "program": "VASP 6.6.1", "known_error": "In our tests on 43 lines of metals it missed the measured shifts by 0.3 eV on average, and Pd's and Pt's in intermetallics were about 0.6 too high."}, "notes": ["A positive shift is a higher binding energy than the reference's. The initial-state part is from the level's depth in the ground state, and the screening part is positive where the hole is screened less well than in the reference. Satellites, vibrations and surfaces are left out.", "The level's depth is from the crystal's own cell, and the screening part from two runs of the supercell with the same settings, with the hole and without. There the hole's atom is a species of its own, and the others may have softer PAW files.", "The reference was calculated at its measured structure."], "values": {"binding_energy_from_the_fermi_level_eV": 852.28, "binding_energy_shift_eV": -0.52, "initial_state_part_eV": -0.37, "screening_part_eV": -0.15, "counted_from": "the Fermi level", "reference_counted_from": "the Fermi level"}, "structure": {"cell": {"a": 6.21}, "sites": [["Sc", "4a", 0, 0, 0], ["Ni", "8c", 0.25, 0.25, 0.25], ["Sn", "4b", 0.5, 0.5, 0.5]], "relaxed_in": "r²SCAN", "starting_structure": "a measured one from the Crystallography Open Database"}, "ground_state": {"method": "r²SCAN", "program": "our DFT code", "energy_above_hull_meV_per_atom": 5, "magnetic_order": "none"}, "run_times": {"this_property": ["VASP, r²SCAN ground state with its core levels, 2 runs: 33 s (2 atoms, 8,788 k-points) and 87 s (4 atoms, 15×15×15 k-mesh) on 16 vCPUs.", "VASP, r²SCAN ΔSCF core-level binding energy from a ground state and a core-hole run, 2 runs (32 atoms, 4×4×4 k-mesh): 3.7 to 5.1 min each on 16 vCPUs.", "Together these used 2.9 vCPU-hours.", "Its runs, timed or not, include those on its reference."]}}